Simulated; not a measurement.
{"material": "Pm-3n Mo₃Ga(100) on P-6m2 MoP(10-10)", "family": "joints between two conductors", "design": {"substrate": "MoP", "film": "Mo3Ga", "fit": 1}, "method": "One abrupt interface between two stoichiometric slabs in vacuum, at 0 K, with the film strained to the substrate. Indices are on the axes of each space group's standard setting. Each crystal was relaxed beforehand in r²SCAN+rVV10 in VASP. The learned potential PET-MAD ranked its faces and endings, and with D3 chose the arrangement, and but for magnetic metals and some other magnets set the film's thinning and inner displacements and each slab's far face, which DFT holds as they are. r²SCAN+rVV10 in our DFT code (PAW, 480 eV, dipole correction) relaxed up to 6 Å on each side of the interface, and the same atoms of each slab alone, for up to three pairs of endings. The values are those of the pair with the highest work of separation less the cost of its two cuts, which is the potential's less what the bare slabs gain in DFT.", "check_against_measurements": {"summary": "The works were compared with published values for 30 pairs. The 6 pairs of solid elements, whose values rest on estimated surface energies, were 0.27 J/m² off (root mean square), but the 24 of a metal on a carbide, nitride or boride, mostly measured as liquid drops and then raised by 28% (the median by which the solid metals' calculated surface energies exceed their liquids' measured surface tensions), were 1.3 J/m² too high on average, and their differences hardly beat predicting none (1.15 against 1.26 J/m²). The work functions of 41 faces, nearly all of elements, were 0.31 eV off, and 0.11 eV too low on average. Works between other compounds, and the distance, are unchecked. About a fifth of the library was added after this comparison: most of its magnets, ordered alloys and semimetals, every crystal of over 24 atoms, and those with Pr, Nd or a noble gas.", "properties": {"work of separation": {"bar": "missed, with an error in a change of 1.18 J/m², against a bar of 0.45 and 1.44 for predicting no change", "least_change_taken_as_resolved": "1.45 J/m²"}, "contact potential": {"bar": "missed, with an error in a change of 0.41 eV, against a bar of 0.30 and 0.82 for predicting no change", "least_change_taken_as_resolved": "0.45 eV"}}}, "warnings": ["Nothing tests how far the two crystals would react in time, or whether this interface could be grown. Other faces, endings or oxygen contents can give very different values."], "substrate": {"formula": "MoP", "space_group": "P-6m2", "lattice_lengths_A": [3.229, 3.229, 3.18], "face": "(10-10)", "cells_in_the_ending": 1, "outer_planes_before_relaxing": "P, Mo at 0.9 Å, P at 2.8 Å", "on_the_relaxed_bare_face": "each element's outermost atom lies at a depth of 0.0 Å for P and 1.0 Å for Mo", "bare_work_function_eV": 5.41}, "film": {"formula": "Mo3Ga", "space_group": "Pm-3n", "lattice_lengths_A": [4.935, 4.935, 4.935], "face": "(100)", "cells_in_the_ending": 1, "outer_planes_before_relaxing": "Mo₂Ga, Mo at 1.2 Å, Mo₂Ga at 2.5 Å", "on_the_relaxed_bare_face": "each element's outermost atom lies at a depth of 0.0 Å for Ga and 0.2 Å for Mo", "note": "The lattice lengths are the unstrained crystal's, and the bare levels the strained film's.", "bare_work_function_eV": 4.7}, "fit": "2 cells of Mo₃Ga(100) on 5 of MoP(10-10), with [01-1] along [1-21-6], in 51.3 Å² and 90 atoms; the film is strained by +3.5% and +1.9% in the plane and −1.0% along its normal", "values": {"work_of_separation_J_per_m2": 3.63, "shortest_distance_across_A": 2.35, "contact_potential_eV": -0.71}, "standard_errors": {"work_of_separation_J_per_m2": 0.01, "contact_potential_eV": 0.4, "shortest_distance_across_A": 0.03}, "definitions": {"work_of_separation_J_per_m2": "The energy to part the interface into two relaxed slabs, with the film still strained.", "shortest_distance_across_A": "The shortest distance between an atom of the substrate and one of the film.", "contact_potential_eV": "The film's work function less the substrate's, on the bare faces that join.", "standard_errors": "Rough allowances for tied endings, a field in a slab, charge in r²SCAN's bands or a semimetal's gap on the k-mesh. They aren't statistical, and leave out the method's own error."}, "search": ["the learned potential PET-MAD, with D3's dispersion, relaxed 32 placings of 2 pairs of endings, and has a work of separation of 3.80 J/m² for this one", "MoP ends, before relaxing and in one cell of its face, in P, Mo at 0.9 Å, P at 2.8 Å", "Mo₃Ga ends, before relaxing and in one cell of its face, in Mo₂Ga, Mo at 1.2 Å, Mo₂Ga at 2.5 Å"], "other_endings": ["in the same DFT with Mo₃Ga ending in Mo, Mo₂Ga at 1.2 Å, Mo at 2.5 Å, which ranks 0.05 J/m² behind: contact potential −1.51 eV and work of separation 3.60 J/m², with a bare work function of 3.89 eV for Mo₃Ga and Mo–P nearest across (its joined cell's furthest atom, of P, moved 0.25 Å)", "another pair of endings ties with the first, in this ranking or in the potential's alone, so its values could have come first"], "bonding": "shortest distance across 2.35 Å (Ga–P, the film's atom first); contacts within 1.17 times their covalent radii and 0.7 Å of both atoms' shortest: Ga–P 3.9 per nm² at 2.35 Å, Mo–P 15.6 per nm² at 2.37–2.72 Å", "structure": {"cell_A": [[-6.36, 3.229, 0.0], [-3.18, -6.458, 0.0], [0.0, 0.0, 38.4]], "symbols": "Mo P Mo P Mo P Mo P Mo P Mo P Mo P Mo P Mo P Mo P Mo P Mo P Mo P Mo P Mo P Mo P Mo P Mo P Mo P Mo P Mo P Mo P Mo P Mo P Mo P Mo Mo Mo Ga Mo Mo Mo Ga Mo Mo Mo Ga Mo Mo Mo Ga Mo Mo Mo Ga Mo Mo Mo Ga Mo Mo Mo Ga Mo Mo Mo Ga Mo Mo Mo Ga Mo Mo Mo Ga", "substrate_atoms": 50, "positions_from_the_learned_potential_A": [[-6.36, -0.0, 6.93], [-4.77, -1.62, 7.63], [-6.36, -1.62, 9.53], [-4.77, -3.23, 10.46], [-6.36, -0.0, 12.33], [-4.77, -1.61, 13.26], [-6.36, -1.61, 15.11], [-4.78, -3.23, 16.03], [-6.36, -3.23, 17.88], [-4.81, -1.61, 18.83], [-0.0, -0.0, 6.93], [-4.77, 1.61, 7.63], [-6.36, 1.61, 9.53], [-4.77, 0.0, 10.46], [-6.36, 3.23, 12.33], [-4.77, 1.61, 13.26], [-6.36, 1.61, 15.11], [-4.77, -0.0, 16.03], [-6.37, -0.02, 17.86], [-4.74, 1.6, 18.84], [-3.18, -0.0, 6.93], [-1.59, -1.62, 7.63], [-3.18, -1.62, 9.53], [-1.59, -3.23, 10.46], [-3.18, -0.0, 12.33], [-1.59, -1.61, 13.26], [-3.18, -1.61, 15.11], [-7.95, -0.0, 16.02], [-3.18, -3.23, 17.87], [-1.59, -1.62, 18.73], [-6.36, -3.23, 6.93], [-4.77, -4.85, 7.63], [-3.18, 1.61, 9.53], [-1.59, 0.0, 10.46], [-6.36, -3.23, 12.33], [-4.77, -4.84, 13.26], [-3.18, 1.61, 15.11], [-1.59, 0.01, 16.02], [-3.16, 0.02, 17.86], [-4.72, -4.85, 18.88], [-3.18, -3.23, 6.93], [-7.95, -1.62, 7.63], [-3.18, -4.84, 9.53], [-7.95, -3.23, 10.46], [-3.18, -3.23, 12.33], [-7.95, -1.61, 13.26], [-3.18, -4.84, 15.11], [-7.94, -3.23, 16.04], [-6.36, 3.22, 17.87], [-8.0, -1.61, 18.88], [-5.36, -0.19, 31.47], [-1.98, -0.41, 30.25], [-5.96, -4.43, 30.25], [-4.0, -2.42, 30.42], [-4.78, 0.0, 29.22], [-2.78, -2.01, 27.91], [-6.78, 2.01, 27.92], [-2.39, 0.81, 27.89], [-4.76, 0.0, 26.7], [-1.99, -0.41, 25.5], [-5.96, -4.43, 25.5], [-3.98, -2.42, 25.5], [-4.77, 0.0, 24.23], [-2.76, -1.97, 23.13], [-6.77, 1.98, 23.12], [-2.39, 0.83, 23.08], [-4.77, 0.01, 21.8], [-1.91, -0.32, 20.73], [-6.22, -4.53, 20.67], [-3.84, -2.46, 20.79], [-3.77, -5.03, 31.47], [-6.75, -2.02, 30.25], [-7.55, 0.41, 30.25], [-5.59, 2.42, 30.42], [-3.19, -4.84, 29.22], [-7.55, -3.63, 27.91], [-5.19, -2.83, 27.92], [-7.16, -0.81, 27.89], [-3.17, -4.84, 26.7], [-6.76, -2.02, 25.5], [-7.55, 0.41, 25.5], [-5.57, 2.42, 25.5], [-3.18, -4.84, 24.22], [-7.54, -3.61, 23.09], [-5.18, -2.85, 23.09], [-7.14, -0.82, 23.08], [-3.18, -4.83, 21.82], [-6.5, -1.93, 20.67], [-7.61, 0.32, 20.74], [-5.69, 2.49, 20.79]], "relaxed_positions_A": [[-6.36, -0.0, 6.93], [-4.77, -1.62, 7.63], [-6.36, -1.62, 9.53], [-4.77, -3.23, 10.46], [-6.36, 0.0, 12.33], [-4.77, -1.61, 13.26], [-6.36, -1.61, 15.11], [-4.78, -3.23, 16.05], [-6.36, -3.23, 17.91], [-4.8, -1.61, 18.85], [-0.0, -0.0, 6.93], [-4.77, 1.61, 7.63], [-6.36, 1.61, 9.53], [-4.77, 0.0, 10.46], [-6.36, 3.23, 12.33], [-4.77, 1.61, 13.26], [-6.36, 1.62, 15.12], [-4.77, 0.0, 16.05], [-6.38, -0.02, 17.89], [-4.74, 1.61, 18.85], [-3.18, -0.0, 6.93], [-1.59, -1.62, 7.63], [-3.18, -1.62, 9.53], [-1.59, -3.23, 10.46], [-3.18, 0.0, 12.33], [-1.59, -1.61, 13.26], [-3.18, -1.62, 15.12], [-7.95, -0.01, 16.03], [-3.18, -3.23, 17.9], [-1.59, -1.62, 18.76], [-6.36, -3.23, 6.93], [-4.77, -4.85, 7.63], [-3.18, 1.61, 9.53], [-1.59, 0.0, 10.46], [-6.36, -3.23, 12.33], [-4.77, -4.84, 13.26], [-3.18, 1.61, 15.11], [-1.59, 0.01, 16.03], [-3.16, 0.02, 17.89], [-4.71, -4.85, 18.9], [-3.18, -3.23, 6.93], [-7.95, -1.62, 7.63], [-3.18, -4.84, 9.53], [-7.95, -3.23, 10.46], [-3.18, -3.23, 12.33], [-7.95, -1.61, 13.26], [-3.18, -4.84, 15.12], [-7.94, -3.22, 16.05], [-6.36, 3.23, 17.9], [-8.0, -1.61, 18.9], [-5.35, -0.19, 31.51], [-1.97, -0.41, 30.29], [-5.95, -4.43, 30.29], [-3.99, -2.42, 30.45], [-4.77, 0.0, 29.26], [-2.77, -2.01, 27.94], [-6.77, 2.01, 27.96], [-2.38, 0.81, 27.93], [-4.75, 0.0, 26.74], [-1.98, -0.4, 25.54], [-5.95, -4.43, 25.54], [-3.97, -2.42, 25.53], [-4.76, 0.0, 24.26], [-2.77, -1.98, 23.15], [-6.76, 1.98, 23.16], [-2.39, 0.82, 23.15], [-4.78, 0.0, 21.81], [-1.91, -0.33, 20.77], [-6.18, -4.48, 20.73], [-3.86, -2.44, 20.83], [-3.76, -5.03, 31.51], [-6.74, -2.02, 30.29], [-7.54, 0.42, 30.29], [-5.58, 2.42, 30.45], [-3.18, -4.84, 29.26], [-7.54, -3.63, 27.94], [-5.18, -2.83, 27.96], [-7.15, -0.81, 27.93], [-3.16, -4.84, 26.74], [-6.75, -2.02, 25.54], [-7.54, 0.41, 25.54], [-5.56, 2.42, 25.53], [-3.17, -4.84, 24.25], [-7.55, -3.61, 23.12], [-5.16, -2.85, 23.12], [-7.15, -0.82, 23.15], [-3.18, -4.84, 21.81], [-6.54, -1.98, 20.73], [-7.62, 0.33, 20.77], [-5.68, 2.47, 20.83]], "largest_force_eV_per_A": 0.047}, "run_times": ["structure search with the learned potential PET-MAD and D3 (90 atoms): 174 s on 16 vCPUs (AMD EPYC).", "r²SCAN+rVV10 relaxation of a slab in our DFT code, 5 runs (40 to 90 atoms): 35 to 122 s each on 16 vCPUs (AMD EPYC).", "r²SCAN+rVV10 single point of a slab in our DFT code, 5 runs (40 to 90 atoms): 42 to 219 s each on 16 vCPUs (AMD EPYC)."]}